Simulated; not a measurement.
{"series": "Monolayers with Br on the site of an anion", "what_changes": "the host", "about": "These values are gathered from the members' own records, and the series may have further members that aren't given here. A pair of members is compared in the methods that have both. The methods disagree on it if two put it in opposite orders, each by more than any stated margin, and it's otherwise too close to tell if one is within that margin. Signs are counted likewise. A percentage is null where the mean size is within the margin. Agreement between methods doesn't show that they're right.", "quantities": [{"quantity": "the neutral defect's formation energy, with every element from its own phase, in eV", "methods_and_checks": ["Plane-wave DFT, of single defects or pairs in free-standing monolayers, in cells of 72 to 252 sites at Γ, with no spin–orbit coupling. Each charge's lowest shape and spin was searched for, and charged cells are corrected to a lone defect. HSE06, r²SCAN+rVV10 and rev-vdW-DF2 are relaxed on their own lattices. The screened hybrid, whose exact exchange follows the sheet's screening, is a single point on HSE06's structure. X_Y is X on a site of Y, v a vacancy, ad an adatom and i an interstitial. The levels missed their lab check, by about 15% of the gap against 12 that were measured on substrates, and ordered those no better than chance. HSE06's type of doping was right in 24 of 26 cases. No formation energy was checked against a measurement."], "members": [{"member": "Br_S in MoS₂", "HSE06": 1.75, "r²SCAN+rVV10": 1.72, "rev-vdW-DF2": 1.82}, {"member": "Br_S in WS₂", "HSE06": 2.28, "r²SCAN+rVV10": 2.24, "rev-vdW-DF2": 2.25}, {"member": "Br_Se in WSe₂", "HSE06": 1.94, "r²SCAN+rVV10": 1.84, "rev-vdW-DF2": 1.8}, {"member": "Br_Se in MoSe₂", "HSE06": 1.46, "r²SCAN+rVV10": 1.39, "rev-vdW-DF2": 1.44}, {"member": "Br_Te in MoTe₂", "note": "In rev-vdW-DF2 a carrier spreads over the cell, unlike in HSE06.", "HSE06": 0.69, "r²SCAN+rVV10": 0.64, "rev-vdW-DF2": 0.73}, {"member": "Br_N in h-BN", "HSE06": 5.29, "r²SCAN+rVV10": 5.41, "rev-vdW-DF2": 5.25}, {"member": "Br_Se in InSe", "note": "A carrier spreads over the cell, so this value depends on the cell's size. In r²SCAN+rVV10 it moves by +0.28 eV from Γ to the zone's boundary.", "HSE06": 1.11, "r²SCAN+rVV10": 1.1, "rev-vdW-DF2": 0.57}, {"member": "Br_S in HfS₂", "note": "A carrier spreads over the cell, so this value depends on the cell's size. In r²SCAN+rVV10 it moves by +0.09 eV from Γ to the zone's boundary.", "HSE06": 0.61, "r²SCAN+rVV10": 0.49, "rev-vdW-DF2": 0.35}, {"member": "Br_S in ZrS₂", "note": "A carrier spreads over the cell, so this value depends on the cell's size. In r²SCAN+rVV10 it moves by +0.09 eV from Γ to the zone's boundary.", "HSE06": 0.31, "r²SCAN+rVV10": 0.18, "rev-vdW-DF2": 0.08}, {"member": "Br_Se in HfSe₂", "note": "A carrier spreads over the cell, so this value depends on the cell's size. In r²SCAN+rVV10 it moves by +0.11 eV from Γ to the zone's boundary.", "HSE06": 0.28, "r²SCAN+rVV10": 0.13, "rev-vdW-DF2": -0.07}, {"member": "Br_Se in ZrSe₂", "note": "A carrier spreads over the cell, so this value depends on the cell's size. In r²SCAN+rVV10 it moves by +0.12 eV from Γ to the zone's boundary.", "HSE06": -0.01, "r²SCAN+rVV10": -0.17, "rev-vdW-DF2": -0.32}, {"member": "Br_Se in PtSe₂", "HSE06": 0.81, "r²SCAN+rVV10": 0.78, "rev-vdW-DF2": 0.78}, {"member": "Br_S in PtS₂", "HSE06": 0.9, "r²SCAN+rVV10": 0.93, "rev-vdW-DF2": 0.98}, {"member": "Br_Se in GaSe", "HSE06": 1.47, "r²SCAN+rVV10": 1.45, "rev-vdW-DF2": 1.27}, {"member": "Br_S in GaS", "HSE06": 1.78, "r²SCAN+rVV10": 1.82, "rev-vdW-DF2": 1.68}, {"member": "Br_Te in GaTe", "HSE06": 0.83, "r²SCAN+rVV10": 0.77, "rev-vdW-DF2": 0.61}, {"member": "Br_O in SnO", "note": "Its atoms didn't stay as named."}, {"member": "Br_S in SnS", "note": "At the charge 0, r²SCAN+rVV10 has another shape or spin than HSE06, and rev-vdW-DF2 starts from that.", "HSE06": 0.96, "r²SCAN+rVV10": 1.0, "rev-vdW-DF2": 0.81}, {"member": "Br_Se in SnSe", "note": "A carrier spreads over the cell, so this value depends on the cell's size. In r²SCAN+rVV10 it moves by +0.24 eV from Γ to the zone's boundary.", "HSE06": 0.74, "r²SCAN+rVV10": 0.73, "rev-vdW-DF2": 0.46}, {"member": "Br_S in GeS", "HSE06": 1.03, "r²SCAN+rVV10": 1.14, "rev-vdW-DF2": 1.09}, {"member": "Br_Se in GeSe", "HSE06": 0.93, "r²SCAN+rVV10": 0.92, "rev-vdW-DF2": 0.9}, {"member": "Br_S in MoSSe", "HSE06": 1.59, "r²SCAN+rVV10": 1.58, "rev-vdW-DF2": 1.68}, {"member": "Br_Se in MoSSe", "HSE06": 1.52, "r²SCAN+rVV10": 1.44, "rev-vdW-DF2": 1.48}, {"member": "Br_S in WSSe", "HSE06": 2.19, "r²SCAN+rVV10": 2.15, "rev-vdW-DF2": 2.15}, {"member": "Br_Se in WSSe", "HSE06": 1.95, "r²SCAN+rVV10": 1.85, "rev-vdW-DF2": 1.82}, {"member": "Br_Te in WTe₂", "note": "The defect overlaps its images, so this value depends on the cell's size. In r²SCAN+rVV10 it moves by +0.17 eV from Γ to the zone's boundary. In r²SCAN+rVV10 and rev-vdW-DF2 a carrier spreads over the cell, unlike in HSE06.", "HSE06": 1.09, "r²SCAN+rVV10": 0.95, "rev-vdW-DF2": 0.93}, {"member": "Br_S in PdS₂", "HSE06": 0.97, "r²SCAN+rVV10": 0.86, "rev-vdW-DF2": 0.91}], "agreement": {"margin": 0.1, "all methods": {"on_each_member's_sign": {"agree": 23, "disagree": 0, "too_close_to_tell": 3}, "on_each_pair's_order": {"agree": 275, "disagree": 8, "too_close_to_tell": 42}}, "r²SCAN+rVV10 against HSE06": {"on_each_member's_sign": {"agree": 25, "disagree": 0, "too_close_to_tell": 1}, "on_each_pair's_order": {"agree": 288, "disagree": 0, "too_close_to_tell": 37}, "mean_difference": -0.0435, "mean_absolute_difference_as_percent_of_the_mean_size": 5.2, "mean_absolute_difference_in_changes_between_members_as_percent_of_their_mean_size": 8.7}, "rev-vdW-DF2 against HSE06": {"on_each_member's_sign": {"agree": 23, "disagree": 0, "too_close_to_tell": 3}, "on_each_pair's_order": {"agree": 280, "disagree": 7, "too_close_to_tell": 38}, "mean_difference": -0.116, "mean_absolute_difference_as_percent_of_the_mean_size": 10.7, "mean_absolute_difference_in_changes_between_members_as_percent_of_their_mean_size": 17.7}}}, {"quantity": "the (+1/0) level, in eV above the middle of each method's own gap", "methods_and_checks": ["Plane-wave DFT, of single defects or pairs in free-standing monolayers, in cells of 72 to 252 sites at Γ, with no spin–orbit coupling. Each charge's lowest shape and spin was searched for, and charged cells are corrected to a lone defect. HSE06, r²SCAN+rVV10 and rev-vdW-DF2 are relaxed on their own lattices. The screened hybrid, whose exact exchange follows the sheet's screening, is a single point on HSE06's structure. X_Y is X on a site of Y, v a vacancy, ad an adatom and i an interstitial. The levels missed their lab check, by about 15% of the gap against 12 that were measured on substrates, and ordered those no better than chance. HSE06's type of doping was right in 24 of 26 cases. No formation energy was checked against a measurement."], "members": [{"member": "Br_S in MoS₂", "note": "HSE06's gap is 2.22 eV.", "HSE06": 0.25, "screened hybrid": 0.26, "r²SCAN+rVV10": 0.24, "rev-vdW-DF2": 0.26}, {"member": "Br_S in WS₂", "note": "HSE06's gap is 2.36 eV.", "HSE06": 0.3, "screened hybrid": 0.29, "r²SCAN+rVV10": 0.29, "rev-vdW-DF2": 0.25}, {"member": "Br_Se in WSe₂", "note": "HSE06's gap is 2.08 eV.", "HSE06": 0.29, "screened hybrid": 0.28, "r²SCAN+rVV10": 0.29, "rev-vdW-DF2": 0.26}, {"member": "Br_Se in MoSe₂", "note": "HSE06's gap is 1.98 eV.", "HSE06": 0.19, "screened hybrid": 0.23, "r²SCAN+rVV10": 0.22, "rev-vdW-DF2": 0.24}, {"member": "Br_Te in MoTe₂", "note": "HSE06's gap is 1.57 eV. In rev-vdW-DF2 a carrier spreads over the cell, unlike in HSE06.", "HSE06": 0.07, "screened hybrid": 0.16, "r²SCAN+rVV10": 0.16, "rev-vdW-DF2": 0.23}, {"member": "Br_N in h-BN", "note": "HSE06's gap is 5.67 eV.", "HSE06": -2.69, "screened hybrid": -2.4, "r²SCAN+rVV10": -2.81, "rev-vdW-DF2": -2.66}, {"member": "Br_Se in InSe", "note": "HSE06's gap is 2.27 eV. A carrier spreads over the cell, so this is a shallow, band-like level whose depth is mostly set by the cell's size, above all in the screened hybrid. In r²SCAN+rVV10 it moves by +0.28 eV from Γ to the zone's boundary. In the screened hybrid the charge 0 is never the lowest (negative U).", "HSE06": 0.74, "screened hybrid": 0.83, "r²SCAN+rVV10": 0.65, "rev-vdW-DF2": 0.37}, {"member": "Br_S in HfS₂", "note": "HSE06's gap is 2.18 eV. A carrier spreads over the cell, so this is a shallow, band-like level whose depth is mostly set by the cell's size, above all in the screened hybrid. In r²SCAN+rVV10 it moves by +0.07 eV from Γ to the zone's boundary.", "HSE06": 0.81, "screened hybrid": 0.84, "r²SCAN+rVV10": 0.57, "rev-vdW-DF2": 0.38}, {"member": "Br_S in ZrS₂", "note": "HSE06's gap is 2.05 eV. A carrier spreads over the cell, so this is a shallow, band-like level whose depth is mostly set by the cell's size, above all in the screened hybrid. In r²SCAN+rVV10 it moves by +0.07 eV from Γ to the zone's boundary.", "HSE06": 0.78, "screened hybrid": 0.78, "r²SCAN+rVV10": 0.56, "rev-vdW-DF2": 0.37}, {"member": "Br_Se in HfSe₂", "note": "HSE06's gap is 1.36 eV. A carrier spreads over the cell, so this is a shallow, band-like level whose depth is mostly set by the cell's size, above all in the screened hybrid. In r²SCAN+rVV10 it moves by +0.07 eV from Γ to the zone's boundary.", "HSE06": 0.45, "screened hybrid": 0.46, "r²SCAN+rVV10": 0.28, "rev-vdW-DF2": 0.09}, {"member": "Br_Se in ZrSe₂", "note": "HSE06's gap is 1.21 eV. A carrier spreads over the cell, so this is a shallow, band-like level whose depth is mostly set by the cell's size, above all in the screened hybrid. In r²SCAN+rVV10 it moves by +0.07 eV from Γ to the zone's boundary.", "HSE06": 0.4, "screened hybrid": 0.39, "r²SCAN+rVV10": 0.25, "rev-vdW-DF2": 0.07}, {"member": "Br_Se in PtSe₂", "note": "HSE06's gap is 1.98 eV.", "HSE06": -0.06, "screened hybrid": -0.02, "r²SCAN+rVV10": -0.03, "rev-vdW-DF2": 0.0}, {"member": "Br_S in PtS₂", "note": "HSE06's gap is 2.69 eV.", "HSE06": 0.01, "screened hybrid": 0.0, "r²SCAN+rVV10": 0.01, "rev-vdW-DF2": 0.03}, {"member": "Br_Se in GaSe", "note": "HSE06's gap is 2.85 eV.", "HSE06": 0.5, "screened hybrid": 0.47, "r²SCAN+rVV10": 0.36, "rev-vdW-DF2": 0.55}, {"member": "Br_S in GaS", "note": "HSE06's gap is 3.24 eV.", "HSE06": 0.59, "screened hybrid": 0.56, "r²SCAN+rVV10": 0.47, "rev-vdW-DF2": 0.49}, {"member": "Br_Te in GaTe", "note": "HSE06's gap is 2.17 eV.", "HSE06": 0.4, "screened hybrid": 0.37, "r²SCAN+rVV10": 0.34, "rev-vdW-DF2": 0.39}, {"member": "Br_O in SnO", "note": "Its atoms didn't stay as named."}, {"member": "Br_S in SnS", "note": "HSE06's gap is 2.23 eV. At the charge 0, r²SCAN+rVV10 has another shape or spin than HSE06, and rev-vdW-DF2 starts from that. In HSE06 the charge 0 is never the lowest (negative U).", "HSE06": 0.7, "screened hybrid": 0.69, "r²SCAN+rVV10": 0.55, "rev-vdW-DF2": 0.48}, {"member": "Br_Se in SnSe", "note": "HSE06's gap is 1.60 eV. A carrier spreads over the cell, so this is a shallow, band-like level whose depth is mostly set by the cell's size, above all in the screened hybrid. In r²SCAN+rVV10 it moves by +0.25 eV from Γ to the zone's boundary. In HSE06 the charge 0 is never the lowest (negative U).", "HSE06": 0.52, "screened hybrid": 0.6, "r²SCAN+rVV10": 0.44, "rev-vdW-DF2": 0.32}, {"member": "Br_S in GeS", "note": "HSE06's gap is 2.46 eV.", "HSE06": 0.04, "screened hybrid": 0.02, "r²SCAN+rVV10": -0.02, "rev-vdW-DF2": 0.25}, {"member": "Br_Se in GeSe", "note": "HSE06's gap is 1.91 eV.", "HSE06": 0.09, "screened hybrid": 0.01, "r²SCAN+rVV10": -0.02, "rev-vdW-DF2": 0.24}, {"member": "Br_S in MoSSe", "note": "HSE06's gap is 2.10 eV.", "HSE06": 0.29, "screened hybrid": 0.33, "r²SCAN+rVV10": 0.3, "rev-vdW-DF2": 0.31}, {"member": "Br_Se in MoSSe", "note": "HSE06's gap is 2.10 eV.", "HSE06": 0.17, "screened hybrid": 0.19, "r²SCAN+rVV10": 0.18, "rev-vdW-DF2": 0.2}, {"member": "Br_S in WSSe", "note": "HSE06's gap is 2.24 eV.", "HSE06": 0.39, "screened hybrid": 0.38, "r²SCAN+rVV10": 0.38, "rev-vdW-DF2": 0.33}, {"member": "Br_Se in WSSe", "note": "HSE06's gap is 2.24 eV.", "HSE06": 0.24, "screened hybrid": 0.23, "r²SCAN+rVV10": 0.23, "rev-vdW-DF2": 0.2}, {"member": "Br_Te in WTe₂", "note": "HSE06's gap is 1.53 eV. The defect overlaps its images, so this value depends on the cell's size. In r²SCAN+rVV10 it moves by +0.17 eV from Γ to the zone's boundary. In r²SCAN+rVV10, rev-vdW-DF2 and r²SCAN+rVV10 with spin–orbit coupling a carrier spreads over the cell, unlike in HSE06.", "HSE06": 0.24, "screened hybrid": 0.26, "r²SCAN+rVV10": 0.24, "rev-vdW-DF2": 0.23}, {"member": "Br_S in PdS₂", "note": "HSE06's gap is 2.19 eV. At the charge +1 the carrier is lower when spread over the cell in r²SCAN+rVV10, where a higher state that holds it is counted.", "HSE06": -1.14, "screened hybrid": -1.2, "r²SCAN+rVV10": -1.25, "rev-vdW-DF2": -1.1}], "agreement": {"margin": 0.1, "all methods": {"on_each_member's_sign": {"agree": 19, "disagree": 0, "too_close_to_tell": 7}, "on_each_pair's_order": {"agree": 166, "disagree": 29, "too_close_to_tell": 130}}, "screened hybrid against HSE06": {"on_each_member's_sign": {"agree": 21, "disagree": 0, "too_close_to_tell": 5}, "on_each_pair's_order": {"agree": 253, "disagree": 0, "too_close_to_tell": 72}, "mean_difference": 0.0169, "mean_absolute_difference_as_percent_of_the_mean_size": 8.7, "mean_absolute_difference_in_changes_between_members_as_percent_of_their_mean_size": 11.1}, "r²SCAN+rVV10 against HSE06": {"on_each_member's_sign": {"agree": 21, "disagree": 0, "too_close_to_tell": 5}, "on_each_pair's_order": {"agree": 230, "disagree": 0, "too_close_to_tell": 95}, "mean_difference": -0.065, "mean_absolute_difference_as_percent_of_the_mean_size": 16.4, "mean_absolute_difference_in_changes_between_members_as_percent_of_their_mean_size": 16.4}, "rev-vdW-DF2 against HSE06": {"on_each_member's_sign": {"agree": 19, "disagree": 0, "too_close_to_tell": 7}, "on_each_pair's_order": {"agree": 177, "disagree": 27, "too_close_to_tell": 121}, "mean_difference": -0.0688, "mean_absolute_difference_as_percent_of_the_mean_size": 27.9, "mean_absolute_difference_in_changes_between_members_as_percent_of_their_mean_size": 34.1}}}, {"quantity": "the (0/-1) level, in eV above the middle of each method's own gap", "methods_and_checks": ["Plane-wave DFT, of single defects or pairs in free-standing monolayers, in cells of 72 to 252 sites at Γ, with no spin–orbit coupling. Each charge's lowest shape and spin was searched for, and charged cells are corrected to a lone defect. HSE06, r²SCAN+rVV10 and rev-vdW-DF2 are relaxed on their own lattices. The screened hybrid, whose exact exchange follows the sheet's screening, is a single point on HSE06's structure. X_Y is X on a site of Y, v a vacancy, ad an adatom and i an interstitial. The levels missed their lab check, by about 15% of the gap against 12 that were measured on substrates, and ordered those no better than chance. HSE06's type of doping was right in 24 of 26 cases. No formation energy was checked against a measurement."], "members": [{"member": "Br_S in MoS₂", "note": "HSE06's gap is 2.22 eV.", "HSE06": 1.18, "screened hybrid": 1.17, "r²SCAN+rVV10": 1.11, "rev-vdW-DF2": 1.12}, {"member": "Br_S in WS₂", "note": "HSE06's gap is 2.36 eV.", "HSE06": 1.23, "screened hybrid": 1.2, "r²SCAN+rVV10": 1.15, "rev-vdW-DF2": 0.95}, {"member": "Br_Se in WSe₂", "note": "HSE06's gap is 2.08 eV. At the charge -1, r²SCAN+rVV10 has another shape or spin than HSE06, and rev-vdW-DF2 starts from that.", "HSE06": 1.06, "screened hybrid": 1.0, "r²SCAN+rVV10": 0.91, "rev-vdW-DF2": 0.72}, {"member": "Br_Se in MoSe₂", "note": "HSE06's gap is 1.98 eV.", "HSE06": 0.95, "screened hybrid": 0.98, "r²SCAN+rVV10": 0.95, "rev-vdW-DF2": 0.95}, {"member": "Br_Te in MoTe₂", "note": "HSE06's gap is 1.57 eV.", "HSE06": 0.64, "screened hybrid": 0.71, "r²SCAN+rVV10": 0.7}, {"member": "Br_N in h-BN", "note": "HSE06's gap is 5.67 eV.", "HSE06": 2.51, "screened hybrid": 2.76, "r²SCAN+rVV10": 2.11, "rev-vdW-DF2": 2.21}, {"member": "Br_Se in InSe", "note": "HSE06's gap is 2.27 eV. A carrier spreads over the cell at one of the two charges, so this value depends on the cell's size. In r²SCAN+rVV10 it moves by -0.25 eV from Γ to the zone's boundary. In the screened hybrid the charge 0 is never the lowest (negative U).", "HSE06": 0.85, "screened hybrid": 0.79, "r²SCAN+rVV10": 0.68, "rev-vdW-DF2": 1.04}, {"member": "Br_S in HfS₂", "note": "No such level was found in or near the gap."}, {"member": "Br_S in ZrS₂", "note": "No such level was found in or near the gap."}, {"member": "Br_Se in HfSe₂", "note": "No such level was found in or near the gap."}, {"member": "Br_Se in ZrSe₂", "note": "No such level was found in or near the gap."}, {"member": "Br_Se in PtSe₂", "note": "HSE06's gap is 1.98 eV.", "HSE06": 0.85, "screened hybrid": 0.87, "r²SCAN+rVV10": 0.86, "rev-vdW-DF2": 0.87}, {"member": "Br_S in PtS₂", "note": "HSE06's gap is 2.69 eV.", "HSE06": 1.04, "screened hybrid": 1.01, "r²SCAN+rVV10": 1.02, "rev-vdW-DF2": 1.03}, {"member": "Br_Se in GaSe", "note": "HSE06's gap is 2.85 eV.", "HSE06": 0.76, "screened hybrid": 0.82, "r²SCAN+rVV10": 0.63, "rev-vdW-DF2": 0.66}, {"member": "Br_S in GaS", "note": "HSE06's gap is 3.24 eV.", "HSE06": 0.78, "screened hybrid": 0.88, "r²SCAN+rVV10": 0.69, "rev-vdW-DF2": 0.53}, {"member": "Br_Te in GaTe", "note": "HSE06's gap is 2.17 eV.", "HSE06": 0.67, "screened hybrid": 0.71, "r²SCAN+rVV10": 0.66, "rev-vdW-DF2": 0.52}, {"member": "Br_O in SnO", "note": "Its atoms didn't stay as named."}, {"member": "Br_S in SnS", "note": "HSE06's gap is 2.23 eV. At the charge 0, r²SCAN+rVV10 has another shape or spin than HSE06, and rev-vdW-DF2 starts from that. In HSE06 the charge 0 is never the lowest (negative U).", "HSE06": 0.38, "screened hybrid": 0.38, "r²SCAN+rVV10": 0.37, "rev-vdW-DF2": 0.36}, {"member": "Br_Se in SnSe", "note": "HSE06's gap is 1.60 eV. A carrier spreads over the cell at one of the two charges, so this value depends on the cell's size. In r²SCAN+rVV10 it moves by -0.24 eV from Γ to the zone's boundary. In HSE06 the charge 0 is never the lowest (negative U).", "HSE06": 0.25, "screened hybrid": 0.15, "r²SCAN+rVV10": 0.26, "rev-vdW-DF2": 0.34}, {"member": "Br_S in GeS", "note": "HSE06's gap is 2.46 eV.", "HSE06": 0.41, "screened hybrid": 0.41, "r²SCAN+rVV10": 0.36, "rev-vdW-DF2": 0.31}, {"member": "Br_Se in GeSe", "note": "HSE06's gap is 1.91 eV. At the charge -1 the same atoms were 0.5 eV lower as another defect, in r²SCAN+rVV10's rough search, which isn't counted.", "HSE06": 0.16, "screened hybrid": 0.16, "r²SCAN+rVV10": 0.17, "rev-vdW-DF2": 0.06}, {"member": "Br_S in MoSSe", "note": "HSE06's gap is 2.10 eV.", "HSE06": 1.09, "screened hybrid": 1.11, "r²SCAN+rVV10": 1.03, "rev-vdW-DF2": 1.03}, {"member": "Br_Se in MoSSe", "note": "HSE06's gap is 2.10 eV.", "HSE06": 0.99, "screened hybrid": 1.0, "r²SCAN+rVV10": 0.99, "rev-vdW-DF2": 1.0}, {"member": "Br_S in WSSe", "note": "HSE06's gap is 2.24 eV. The defect overlaps its images, so this value depends on the cell's size. In r²SCAN+rVV10 it moves by +0.18 eV from Γ to the zone's boundary. At the charge -1, r²SCAN+rVV10 has another shape or spin than HSE06, and rev-vdW-DF2 starts from that.", "HSE06": 1.25, "screened hybrid": 1.22, "r²SCAN+rVV10": 1.15, "rev-vdW-DF2": 1.09}, {"member": "Br_Se in WSSe", "note": "HSE06's gap is 2.24 eV.", "HSE06": 1.11, "screened hybrid": 1.09, "r²SCAN+rVV10": 1.1, "rev-vdW-DF2": 1.04}, {"member": "Br_Te in WTe₂", "note": "HSE06's gap is 1.53 eV. The defect overlaps its images, so this value depends on the cell's size. In r²SCAN+rVV10 it moves by -0.19 eV from Γ to the zone's boundary. In r²SCAN+rVV10, rev-vdW-DF2 and r²SCAN+rVV10 with spin–orbit coupling a carrier spreads over the cell, unlike in HSE06.", "HSE06": 0.58, "screened hybrid": 0.52, "r²SCAN+rVV10": 0.49, "rev-vdW-DF2": 0.42}, {"member": "Br_S in PdS₂", "note": "HSE06's gap is 2.19 eV.", "HSE06": 0.69, "screened hybrid": 0.69, "r²SCAN+rVV10": 0.59, "rev-vdW-DF2": 0.51}], "agreement": {"margin": 0.1, "all methods": {"on_each_member's_sign": {"agree": 21, "disagree": 0, "too_close_to_tell": 1}, "on_each_pair's_order": {"agree": 160, "disagree": 4, "too_close_to_tell": 67}}, "screened hybrid against HSE06": {"on_each_member's_sign": {"agree": 22, "disagree": 0}, "on_each_pair's_order": {"agree": 190, "disagree": 0, "too_close_to_tell": 41}, "mean_difference": 0.00909, "mean_absolute_difference_as_percent_of_the_mean_size": 5.1, "mean_absolute_difference_in_changes_between_members_as_percent_of_their_mean_size": 14.8}, "r²SCAN+rVV10 against HSE06": {"on_each_member's_sign": {"agree": 22, "disagree": 0}, "on_each_pair's_order": {"agree": 183, "disagree": 0, "too_close_to_tell": 48}, "mean_difference": -0.0659, "mean_absolute_difference_as_percent_of_the_mean_size": 8.4, "mean_absolute_difference_in_changes_between_members_as_percent_of_their_mean_size": 19.4}, "rev-vdW-DF2 against HSE06": {"on_each_member's_sign": {"agree": 20, "disagree": 0, "too_close_to_tell": 1}, "on_each_pair's_order": {"agree": 148, "disagree": 3, "too_close_to_tell": 59}, "mean_difference": -0.0967, "mean_absolute_difference_as_percent_of_the_mean_size": 14.1, "mean_absolute_difference_in_changes_between_members_as_percent_of_their_mean_size": 29.9}}}]}